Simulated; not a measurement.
{"conductor": "Rh (fcc)", "boundary": "Σ11 (77-1)/(-5-57)[1-10] asymmetric tilt boundary", "disorientation_deg": 50.5, "series": ["The resistance of grain boundaries in Rh (fcc): the misorientation of the (113) twin, on other planes through [1-10]", "The resistance of the Σ11 (77-1)/(-5-57)[1-10] asymmetric tilt boundary in cubic conductors"], "method": "Landauer transmission at zero bias between two semi-infinite perfect crystals, from plane-wave PAW DFT in our DFT code, in r²SCAN, PBEsol and LAK (the meta-GGA of Lebeda, Aschebrock and Kümmel), all on one structure. The junction's potential comes from a slab of 142 atoms, with about 15 Å or more of each crystal, k-points that span 38 Å or more, a Gaussian smearing of 0.1 eV and no search for lower electronic states. The program then solved that slab again with Fermi–Dirac occupations at 300 K, on k-points that it chose for an error of 1% in the resistance (300 inequivalent ones in r²SCAN, where the table of runs counts the first run's). Each crystal's potential comes from a bulk run of its own. The plane waves fade out smoothly around 450 eV in r²SCAN, 360 eV in PBEsol and 570 eV in LAK. The conductance per area, G, is averaged over the electrons' energies at 300 K, with the atoms at rest, and is summed over 403 inequivalent k-points in r²SCAN, which the program refined. With G₁ and G₂ the perfect crystals' ballistic conductances, the specific resistance is 1/G − (1/G₁ + 1/G₂)/2, a formula that takes the arriving electrons' directions to be randomised. 1 fΩ m² is 10⁻¹⁵ Ω m².", "structure_found_by": "The clean boundary is flat, ordered and at 0 K. 971 trials on interatomic potentials, ranked by the learned potential PET-MAD, proposed its forms. r²SCAN relaxed the best in a periodic bicrystal, whose boundaries are about 12 Å apart, and this is the lowest that ended soundly, or the simplest that ties with it. It was then set between two perfect crystals at r²SCAN's lattice, which were held at the offset of that bicrystal's grains, and r²SCAN relaxed the 25 Å between them again, in a slab with about 7 Å or more of each.", "tests": "On 15 ordered grain boundaries in 11 conductors, 25 Å of each crystal in the slab changed the resistance by at most 0.5%. Relaxing a region about 10 Å thicker around each of those boundaries changed its resistance by at most 2%. As a second code, SIESTA with TBtrans repeated 200 of our smaller ordered boundaries in PBEsol, on the same structures and by the same formula. Of those, 95 had a guest, and 183 were drawn at random. It gave no result on 2 more. Our DFT code's whole resistance differed from SIESTA's by a median 1.3%, and by at most 20%.", "lab_check": "This method missed its lab check. As a share of what measured polycrystals show for each boundary crossed, which is itself uncertain by up to twofold, the median resistance of clean coincidence boundaries was about 90% in Al, 20% in Cu and 20% in Ni. Against less certain measurements it was about 50% in Au and 80% in Mo. Aluminium's coherent twin resisted 9 times as much as in its one measurement, in each of two programs. Earlier studies by this method missed too, as real boundaries in bulk metals resisted more than the calculated ones.", "results": {"r²SCAN": {"specific_resistance_fOhm_m2": 0.372, "conductance_per_fOhm_m2": 1.232, "perfect_crystal's_ballistic_conductance_per_fOhm_m2": {"lower grain": 2.31, "upper grain": 2.24}, "percent_of_channels_reflected": {"lower grain": 46.7, "upper grain": 45.0}, "percent_that_must_reflect_for_want_of_a_channel_at_the_same_wavevector_of_this_cell": {"lower grain": 6.0, "upper grain": 3.0}, "program's_estimate_of_the_k_sum's_error_in_the_conductance_percent": 0.8}, "PBEsol": {"specific_resistance_fOhm_m2": 0.382, "conductance_per_fOhm_m2": 1.213, "perfect_crystal's_ballistic_conductance_per_fOhm_m2": {"lower grain": 2.3, "upper grain": 2.23}, "percent_of_channels_reflected": {"lower grain": 47.2, "upper grain": 45.5}, "percent_that_must_reflect_for_want_of_a_channel_at_the_same_wavevector_of_this_cell": {"lower grain": 6.0, "upper grain": 3.0}, "program's_estimate_of_the_k_sum's_error_in_the_conductance_percent": 0.9}, "LAK": {"specific_resistance_fOhm_m2": 0.358, "conductance_per_fOhm_m2": 1.262, "perfect_crystal's_ballistic_conductance_per_fOhm_m2": {"lower grain": 2.34, "upper grain": 2.26}, "percent_of_channels_reflected": {"lower grain": 46.1, "upper grain": 44.2}, "percent_that_must_reflect_for_want_of_a_channel_at_the_same_wavevector_of_this_cell": {"lower grain": 6.0, "upper grain": 3.0}, "program's_estimate_of_the_k_sum's_error_in_the_conductance_percent": 0.8}}, "range_across_methods_as_percent_of_their_mean": 6.6, "resistivity_that_one_such_boundary_across_a_line_every_10_nm_would_add_uOhm_cm": {"r²SCAN": 3.72, "PBEsol": 3.82, "LAK": 3.58}, "copper_calculated_likewise": {"boundary": "Σ11 (77-1)/(-5-57)[1-10] asymmetric tilt boundary", "specific_resistance_fOhm_m2": {"r²SCAN": 0.187, "PBEsol": 0.185, "LAK": 0.192}, "this_boundary's_over_that": {"r²SCAN": 2.0, "PBEsol": 2.1, "LAK": 1.9}}, "the_boundary": {"about": "In r²SCAN, for the clean boundary in the periodic bicrystal. A bond joins atoms within 3.24 Å. An atom is disturbed if its neighbours lie, as a root mean square, over a tenth of the shortest bond from their places in either grain.", "lattice_constants_A": [3.801, 3.801, 3.801], "energy_J_m2": 1.277, "excess_volume_A3_per_A2": 0.26, "repeat's_area_A2": 35.9, "the_boundary's_plane_is": "no mirror or glide plane", "disturbed_atoms_per_nm2": 30.6, "net_bonds_missing_per_nm2": 13.9, "shortest_distances_A": {"bicrystal": {"Rh–Rh": 2.4}, "bulk": {"Rh–Rh": 2.69}}}, "its_electrons": {"method": "r²SCAN", "percent_reflected_at_0.15_eV_below_the_Fermi_level_at_it_and_0.15_eV_above": [46, 46, 46], "least_and_most_Bader_charge_e": {"between_the_crystals": {"Rh": [-0.03, 0.02]}, "in_the_lower_crystal": {"Rh": 0.0}}}, "structure": {"repeat_in_the_plane_A": [[2.6874, 0.0, 0.0], [-1.3437, 13.3699, 0.0]], "lower_crystal": {"fills_the_heights_below_A": 0.084, "vectors_A": [[-2.6874, 0.0, 0.0], [1.3437, -13.3699, 0.0], [0.0, 3.7814, 0.382]], "atoms_A": [["Rh", 0.0, 11.479, 6.004]]}, "atoms_between_A": [["Rh", 0.0, 8.237, 0.269], ["Rh", 0.0, 12.021, 0.649], ["Rh", 1.344, 2.429, 1.031], ["Rh", 1.344, 6.207, 1.426], ["Rh", 1.344, 9.987, 1.8], ["Rh", 0.0, 0.407, 2.187], ["Rh", 0.0, 4.181, 2.569], ["Rh", 0.0, 7.967, 2.946], ["Rh", 0.0, 11.747, 3.309], ["Rh", 1.344, 2.164, 3.719], ["Rh", 1.344, 5.939, 4.09], ["Rh", 1.344, 9.719, 4.481], ["Rh", 0.0, 0.137, 4.848], ["Rh", 0.0, 3.916, 5.257], ["Rh", 0.0, 7.686, 5.629], ["Rh", 0.0, 11.481, 5.973], ["Rh", 1.344, 1.897, 6.405], ["Rh", 1.344, 5.667, 6.764], ["Rh", 1.344, 9.447, 7.142], ["Rh", 1.344, 13.246, 7.508], ["Rh", 0.0, 3.66, 7.941], ["Rh", 0.0, 7.399, 8.309], ["Rh", 0.0, 11.235, 8.613], ["Rh", 1.344, 1.62, 9.069], ["Rh", 1.344, 5.391, 9.469], ["Rh", 1.344, 9.155, 9.801], ["Rh", 1.344, 13.046, 10.218], ["Rh", 0.0, 3.259, 10.654], ["Rh", 0.0, 7.214, 11.041], ["Rh", 0.0, 10.975, 11.125], ["Rh", 1.344, 5.061, 12.003], ["Rh", 1.344, 1.393, 12.067], ["Rh", 1.344, 12.473, 12.81], ["Rh", 0.0, 9.989, 13.309], ["Rh", 1.344, 7.768, 13.347], ["Rh", 1.344, 3.268, 14.106], ["Rh", 0.0, 5.574, 14.089], ["Rh", 0.0, 1.035, 14.538], ["Rh", 0.0, 12.062, 15.059], ["Rh", 1.344, 9.764, 15.511], ["Rh", 0.0, 7.482, 15.81], ["Rh", 1.344, 5.165, 16.277], ["Rh", 0.0, 2.884, 16.492], ["Rh", 1.344, 0.601, 16.875], ["Rh", 1.344, 11.664, 17.345], ["Rh", 0.0, 9.358, 17.767], ["Rh", 1.344, 7.076, 18.12], ["Rh", 0.0, 4.769, 18.521], ["Rh", 1.344, 2.482, 18.805], ["Rh", 0.0, 0.192, 19.197], ["Rh", 0.0, 11.273, 19.642], ["Rh", 1.344, 8.971, 20.036], ["Rh", 0.0, 6.673, 20.402], ["Rh", 1.344, 4.371, 20.789], ["Rh", 0.0, 2.086, 21.124], ["Rh", 0.0, 13.168, 21.514], ["Rh", 1.344, 10.867, 21.928], ["Rh", 0.0, 8.563, 22.312], ["Rh", 1.344, 6.264, 22.691], ["Rh", 0.0, 3.966, 23.07], ["Rh", 1.344, 1.673, 23.435], ["Rh", 1.344, 12.753, 23.818], ["Rh", 0.0, 10.456, 24.214], ["Rh", 1.344, 8.158, 24.592]], "upper_crystal": {"fills_the_heights_above_A": 24.787, "vectors_A": [[2.6874, 0.0, 0.0], [1.3437, 13.3699, 0.0], [-1.3437, -2.2958, 0.382]], "atoms_A": [["Rh", 2.687, 4.782, 18.485]]}}, "run_times": ["r²SCAN relaxation between two leads, in our DFT code (100 atoms): 15 s on one H200.", "r²SCAN transmission in our DFT code (142 atoms): 1,616 s on one H200.", "PBEsol transmission in our DFT code (142 atoms): 604 s on one H200.", "LAK transmission in our DFT code (142 atoms): 3,204 s on one H200."]}